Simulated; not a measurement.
{"formula": "Y2ScSn2", "space_group": "P4/mbm", "property": "Bader charges", "method": {"name": "r²SCAN, with Bader's analysis of the density", "program": "our DFT code", "known_error": "In our tests on over 100 crystals, our DFT code's and VASP's mean charges of an element differed by 0.01 e in the median, and by about 0.3 e at most, in perchlorates, where our DFT code's match a calculation with all the electrons."}, "notes": ["A Bader charge is not an oxidation state: in a salt it's usually smaller, and in an alloy it also counts how the atoms share the space.", "Our own script averages the atoms' charges, and gives any maximum of the density on a bond between two like atoms of a non-metal or metalloid to those atoms.", "Electrons between the atoms, as in an electride, count as an atom's unless the density has a maximum there.", "The values leave out spin–orbit coupling."], "caution": "The crystal's structure or ground state is in some doubt; see the notes after the results.", "values": {"mean_charges_e": {"Y": 1.49, "Sc": 0.96, "Sn": -1.97}, "mean_basin_volumes_Å3": {"Y": 18.7, "Sc": 19.9, "Sn": 38.6}}, "structure": {"cell": {"a": 7.75, "c": 4.481}, "sites": [["Y", "4g", 0.1709, 0.6709, 0], ["Sc", "2b", 0, 0, 0.5], ["Sn", "4h", 0.3653, 0.8653, 0.5]], "relaxed_in": "r²SCAN", "starting_structure": "a calculated one from the Alexandria database"}, "ground_state": {"method": "r²SCAN", "program": "our DFT code", "energy_above_hull_meV_per_atom": 61, "magnetic_order": "ferromagnetic", "kind_of_order_is_decided_in_this_method": false}, "notes_on_the_results": {"notes": ["The remaining notes are on the crystal's structure and ground state.", "The magnetic order is undecided, since the lowest states are too close to rank with confidence. DFT often gives a metal weak moments that the real one lacks, so this one's may not be real."]}, "run_times": {"this_property": ["Our DFT code, r²SCAN single point with Bader charges (10 atoms, 350 k-points, spin-polarised): 31 s on 16 vCPUs (AMD EPYC)."]}}